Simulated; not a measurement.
{"title": "On ZnF₂(110), SiBr₄ hands one Br to one Zn atom, and leaves with one of the surface's halogen atoms", "sort": "barrier of a ligand exchange", "process": "A model of a step in thermal atomic layer etching. Materials and reagents are varied systematically, so this pair needn't be a known or workable etch.", "equation": "F* + SiBr₄ → Br* + SiFBr₃", "notation": "A star marks what is bound to the surface. Each gas is the one written molecule, though some would condense or form dimers, as those of Al and Ga do strongly.", "surface": "ZnF₂(110). The reacting atom is one of the top Zn atoms, chosen for its low coordination. It starts with 5 F as neighbours, of which no F is terminal. Only paths that hand the ligand to that atom were searched.", "series": [{"series": "On fluorides and fluorinated surfaces, SiBr₄ hands one Br to a metal atom, and leaves with one of the surface's halogen atoms", "what_changes": "the surface", "here": "ZnF₂(110)"}, {"series": "On the (110) face of a rutile difluoride, SiBr₄ hands one Br to a metal atom, and leaves with one of the surface's halogen atoms", "what_changes": "the compound", "here": "ZnF₂"}, {"series": "On ZnF₂(110), a reagent hands one Br to one Zn atom, and leaves with one of the surface's halogen atoms", "what_changes": "the reagent", "here": "SiBr₄"}, {"series": "On ZnF₂(110), SiL₄ hands one L to one Zn atom, and leaves with one of the surface's halogen atoms", "what_changes": "the ligand L", "here": "Br"}], "method": {"slab": "The slab was cut from the crystal, at r²SCAN+rVV10's lattice, as a stoichiometric and nonpolar one whose ending the learned potential PET-MAD chose. Both its sides were relaxed in r²SCAN+rVV10 before its lowest atoms were held. For this record DFT relaxed all but the 40 held atoms of the slab's 144 (Zn₄₈F₉₆), in a periodic cell of 13.24 by 14.13 Å at 62° (1.65 nm²) that is 27.5 Å high.", "dft": "Plane-wave PAW DFT, with a cutoff of 570 eV (around which the plane waves fade out), the Γ point alone, Gaussian smearing of 0.02 eV and a dipole correction. Each gas is one molecule in a box, at the same cutoff. Structures were converged on r²SCAN+rVV10's own forces, to 0.03 eV/Å unless a doubt says otherwise, by our optimiser, in which a learned potential only chooses the next point. Each energy is then a single point with a search for lower electronic states, magnetic ones included. The values in HSE06-D3(BJ), rev-vdW-DF2, RPBE and ωB97M-V are such single points on r²SCAN+rVV10's structures, and not those methods' own minima or saddles. RPBE has no dispersion term, so can put a state that dispersion binds, as it does a large adsorbed molecule, far too high.", "search": "Paths were searched with the potential PET-MAD (PET-MAD-S 1.6, learned from r²SCAN without spin), with D3(BJ) added. From 64 choices of reacting atoms it relaxed 196 poses with the bonds half made, tried to climb from 20 of them to saddles, and drove the bonds from 20 other starts, and found 19 paths, repeats included. The choices were of these sorts: Si goes to a bridging F that isn't bonded to that Zn atom; Si goes to a bridging F of the same Zn atom. 3 of the lowest paths were then tried in DFT. The record gives one that runs downhill from the gas if there is one, and otherwise the lowest, preferring those without side reactions. Each saddle has a negative curvature in DFT, and was followed down on both sides. A lower path, or another reaction altogether, may exist. Any barrier between the gas and the path's start wasn't searched for in DFT. Where a path's products lie above its saddle, it was ranked mostly by their energy in the potential. The potential also searched for deeper bound states, from about 30 starts in which the ligand had already passed.", "zero_point_terms": "They are harmonic, from the vibrations of 14 atoms at and around the reacting bonds, with all the others held.", "warnings": "The optimiser's points go through the program's interface for dynamics, which can warn of a trajectory's energy whenever the search jumps to an unrelated structure. A real change of electronic state at a given structure shows against its single point, and is then listed as a doubt."}, "known_errors": ["This sort missed our check against the temperatures at which chlorosilanes begin to exchange Cl for F on fluoride powders, which tests only an order. Over 14 cases, the path's highest point over the free reagent in r²SCAN+rVV10 put 16 of 22 like pairs (73%) in the measured order, where the mark was 75% and chance gives 50%. No other reagent or sort of surface was tested. Si(CH₃)₄, which doesn't react, lay above SiCl₄ on 5 of the 5 fluorides that have both values, where the mark was 5 of 6. No single step's measured barrier was found.", "A search with twice the effort and another seed led DFT to a highest saddle or a product over 0.1 eV lower in 8 of 28 repeated cases (by up to 1.19 eV), and to another sort of outcome in 3. On bare oxides alone, it found a lower one in 4 of 7. A finer k-mesh changed 14 cases' energies by 0.003 eV on average (0.4% of their mean size), and by at most 0.01.", "Molecules and crystals passed our check of the changes between like cases, against measured or tabulated enthalpies, which include the vibrations that these energies lack. r²SCAN+rVV10's mean errors, with their shares of the enthalpies' mean size, were 0.17 eV (5%) for 19 sublimations of halides, 0.10 eV (9%) for 13 gaseous dimers and adducts, 0.31 eV (33%) for 9 gas reactions that each exchange two to four F for Cl (half of it from InF₃ alone) and 0.33 eV (35%) for 4 reactions that form gaseous acetylacetonates. In the first two groups its values mostly lie above the enthalpies. On r²SCAN+rVV10's structures the four shares were 4, 8, 50 and 52% in HSE06-D3(BJ); 11, 10, 39 and 46% in rev-vdW-DF2; 43, 42, 41 and 53% in RPBE; 4, 5, 35 and 24% in ωB97M-V.", "Energies are electronic ones, extrapolated to no smearing, with no zero-point, thermal or entropy terms and no spin–orbit coupling. They hold for this slab and coverage, and the slab's size wasn't varied for this case."], "reacting_bonds": {"site_and_mechanism": "Si goes to a bridging F that isn't bonded to that Zn atom", "bonds_to_form": ["Br149–Zn43", "Si145–F130"], "bonds_to_break": ["Si145–Br149"]}, "outcome": "One saddle was found on the path. Off this path, a larger rise is the leaving molecule's desorption (with any later settling of the surface), after the exchange, from the most strongly bound state that a separate search found.", "values": [{"quantity": "barrier", "definition": "The energy of the saddle less that of the adsorbed complex. The path itself starts 0.20 eV above the latter, and no barrier between those two was calculated.", "eV": {"r²SCAN+rVV10": 0.7, "HSE06-D3(BJ)": 0.69, "rev-vdW-DF2": 0.63, "RPBE": 0.69, "ωB97M-V": 0.63}, "agreement": "The slab's 4 methods with dispersion span 0.07 eV, or 10% of r²SCAN+rVV10's value.", "zero_point_term_to_add_eV": {"r²SCAN+rVV10": -0.02}}, {"quantity": "saddle's energy from the gas", "definition": "The energy of the saddle less that of the reactants apart. It's negative where the saddle lies below the gas's level.", "eV": {"r²SCAN+rVV10": -0.25, "HSE06-D3(BJ)": -0.23, "rev-vdW-DF2": -0.08, "RPBE": 1.05, "ωB97M-V": -0.23}, "agreement": "The slab's 4 methods with dispersion agree on the sign, and span 0.17 eV, or 68% of r²SCAN+rVV10's value. RPBE, without dispersion, has the opposite sign to r²SCAN+rVV10.", "zero_point_term_to_add_eV": {"r²SCAN+rVV10": -0.01}}, {"quantity": "reverse barrier", "definition": "The energy of the saddle less that of the path's end.", "eV": {"r²SCAN+rVV10": 1.14, "HSE06-D3(BJ)": 1.1, "rev-vdW-DF2": 0.98, "RPBE": 0.87, "ωB97M-V": 1.12}, "agreement": "The slab's 4 methods with dispersion span 0.16 eV, or 14% of r²SCAN+rVV10's value.", "zero_point_term_to_add_eV": {"r²SCAN+rVV10": -0.03}}, {"quantity": "largest rise", "definition": "Each method's own largest rise from one state to a later one, between the reactants and the products, among the path's states that it calculated. In r²SCAN+rVV10 it's from the adsorbed complex to the saddle.", "eV": {"r²SCAN+rVV10": 0.7, "HSE06-D3(BJ)": 0.69, "rev-vdW-DF2": 0.63, "RPBE": 1.05, "ωB97M-V": 0.63}, "agreement": "The slab's 4 methods with dispersion span 0.07 eV, or 10% of r²SCAN+rVV10's value.", "zero_point_term_to_add_eV": {"r²SCAN+rVV10": -0.02}}, {"quantity": "adsorption energy", "definition": "The energy of the adsorbed complex less that of the reactants apart. It's negative where the gas binds, before it reacts. Only places near the reacting sites were searched.", "eV": {"r²SCAN+rVV10": -0.94, "HSE06-D3(BJ)": -0.92, "rev-vdW-DF2": -0.71, "RPBE": 0.36, "ωB97M-V": -0.86}, "agreement": "The slab's 4 methods with dispersion agree on the sign, and span 0.23 eV, or 24% of r²SCAN+rVV10's value. RPBE, without dispersion, has the opposite sign to r²SCAN+rVV10.", "zero_point_term_to_add_eV": {"r²SCAN+rVV10": 0.01}}, {"quantity": "reaction energy", "definition": "The energy of the products apart less that of the reactants apart. It's negative where the step releases energy. The surface after was relaxed from this path's end, and may not be in its lowest form.", "eV": {"r²SCAN+rVV10": -0.96, "HSE06-D3(BJ)": -0.91, "rev-vdW-DF2": -0.92, "RPBE": -0.65, "ωB97M-V": -0.98}, "agreement": "The slab's 4 methods with dispersion agree on the sign, and span 0.07 eV, or 7% of r²SCAN+rVV10's value. RPBE, without dispersion, has the same sign as r²SCAN+rVV10.", "zero_point_term_to_add_eV": {"r²SCAN+rVV10": 0.01}}, {"quantity": "reaction energy before anything leaves", "definition": "The energy of the path's end less that of the reactants apart.", "eV": {"r²SCAN+rVV10": -1.39, "HSE06-D3(BJ)": -1.33, "rev-vdW-DF2": -1.06, "RPBE": 0.18, "ωB97M-V": -1.34}, "agreement": "The slab's 4 methods with dispersion agree on the sign, and span 0.33 eV, or 24% of r²SCAN+rVV10's value. RPBE, without dispersion, has the opposite sign to r²SCAN+rVV10.", "zero_point_term_to_add_eV": {"r²SCAN+rVV10": 0.02}}, {"quantity": "desorption energy of what leaves", "definition": "The energy of the products apart less that of the path's end. It includes the surface's relaxation afterwards, and no barrier to it was searched for.", "eV": {"r²SCAN+rVV10": 0.42, "HSE06-D3(BJ)": 0.43, "rev-vdW-DF2": 0.14, "RPBE": -0.84, "ωB97M-V": 0.36}, "agreement": "The slab's 4 methods with dispersion agree on the sign, and span 0.29 eV, or 69% of r²SCAN+rVV10's value. RPBE, without dispersion, has the opposite sign to r²SCAN+rVV10.", "zero_point_term_to_add_eV": {"r²SCAN+rVV10": -0.02}}, {"quantity": "energy of the deepest bound state that a separate search found", "definition": "From the reactants apart. The potential proposed it, and DFT relaxed it. The way into it wasn't calculated. In it the exchange is done, and the molecule that is to leave is still adsorbed. It has the bonds Zn22–Br149 2.58, Zn24–Br149 2.58, Zn43–Br149 2.68, Zn44–Br146 2.76, Zn46–F130 2.22, F130–Si145 1.60, Si145–Br146 2.21, Si145–Br147 2.16 and Si145–Br148 2.16 Å.", "eV": {"r²SCAN+rVV10": -1.86, "HSE06-D3(BJ)": -1.77, "rev-vdW-DF2": -1.57, "RPBE": -0.37, "ωB97M-V": -1.82}, "agreement": "The slab's 4 methods with dispersion agree on the sign, and span 0.29 eV, or 16% of r²SCAN+rVV10's value. RPBE, without dispersion, has the same sign as r²SCAN+rVV10."}, {"quantity": "rise from that state", "definition": "The energy of the leaving gas and the surface after the step, less that state's. It is the leaving molecule's desorption (with any later settling of the surface), after the exchange, from the most strongly bound state that a separate search found. It matters only if the molecule reaches that state. The other values count from the path's own states.", "eV": {"r²SCAN+rVV10": 0.9, "HSE06-D3(BJ)": 0.86, "rev-vdW-DF2": 0.65, "RPBE": -0.28, "ωB97M-V": 0.84}, "agreement": "The slab's 4 methods with dispersion span 0.25 eV, or 28% of r²SCAN+rVV10's value. RPBE, without dispersion, has the opposite sign to r²SCAN+rVV10."}], "rate_constants": {"about": "log₁₀ of rates in s⁻¹ over one saddle at one site, by harmonic transition-state theory. Each takes its method's energies, and r²SCAN+rVV10's quantum vibrations of the atoms that the zero-point terms cover, with those under 50 cm⁻¹ raised to that. The spread is that of the methods with dispersion. It isn't the whole error, since tunnelling, other paths, anharmonic motion and the other atoms' entropy are left out. None is given where a barrier is too low for the theory, or from a molecule that the method binds by under 3kT. They haven't been checked against measurements, and aren't rates of growth or etching.", "tables": [{"of": "From the gas over the saddle. It's for a free site and an ideal gas at 1 Torr, and holds while adsorbed molecules mostly desorb again. None is given where they would mostly fill the site.", "rates": [{"celsius": 150, "log10_per_second": {"r²SCAN+rVV10": 2.4, "HSE06-D3(BJ)": 2.2, "rev-vdW-DF2": 0.5, "RPBE": -13.0, "ωB97M-V": 2.2}, "spread_in_decades": 1.9}, {"celsius": 250, "log10_per_second": {"r²SCAN+rVV10": 2.0, "HSE06-D3(BJ)": 1.9, "rev-vdW-DF2": 0.4, "RPBE": -10.5, "ωB97M-V": 1.8}, "spread_in_decades": 1.6}, {"celsius": 350, "log10_per_second": {"r²SCAN+rVV10": 1.8, "HSE06-D3(BJ)": 1.7, "rev-vdW-DF2": 0.4, "RPBE": -8.7, "ωB97M-V": 1.6}, "spread_in_decades": 1.4}]}, {"of": "From the adsorbed complex over the saddle. The molecule can desorb instead, so this doesn't rank gases by how readily they react.", "rates": [{"celsius": 150, "log10_per_second": {"r²SCAN+rVV10": 4.0, "HSE06-D3(BJ)": 4.2, "rev-vdW-DF2": 4.9, "RPBE": null, "ωB97M-V": 4.8}, "spread_in_decades": 0.9}, {"celsius": 250, "log10_per_second": {"r²SCAN+rVV10": 5.6, "HSE06-D3(BJ)": 5.7, "rev-vdW-DF2": 6.3, "RPBE": null, "ωB97M-V": 6.2}, "spread_in_decades": 0.7}, {"celsius": 350, "log10_per_second": {"r²SCAN+rVV10": 6.7, "HSE06-D3(BJ)": 6.8, "rev-vdW-DF2": 7.2, "RPBE": null, "ωB97M-V": 7.2}, "spread_in_decades": 0.5}]}, {"of": "Backwards from the path's end over the saddle. The molecule can desorb instead, so this doesn't rank gases by how readily they react.", "rates": [{"celsius": 150, "log10_per_second": {"r²SCAN+rVV10": -1.4, "HSE06-D3(BJ)": -0.9, "rev-vdW-DF2": 0.6, "RPBE": null, "ωB97M-V": -1.0}, "spread_in_decades": 2.0}, {"celsius": 250, "log10_per_second": {"r²SCAN+rVV10": 1.2, "HSE06-D3(BJ)": 1.6, "rev-vdW-DF2": null, "RPBE": null, "ωB97M-V": 1.5}}, {"celsius": 350, "log10_per_second": {"r²SCAN+rVV10": 3.0, "HSE06-D3(BJ)": 3.3, "rev-vdW-DF2": null, "RPBE": null, "ωB97M-V": 3.2}}]}]}, "states": {"about": "All of these are r²SCAN+rVV10's, unless a key names another method. An atom's number is its place in the cell, and a bonded neighbour is any atom within about 1.3 times the sum of the covalent radii, which at a saddle can be a mere contact. Energies count from the surface before the step, with any arriving gas far away. An imaginary wavenumber is from DFT's curvature along a direction that the optimiser's model gave, so its size is a lower limit. A slab's gap and edges are those of the whole thin slab at its k-points, surface states and underside included, so they aren't the material's own. Where a molecule has no bound empty level, its LUMO is a state of its box. The dipole is the whole cell's, and is positive where its positive end is on top.", "in_order": [{"state": "the surface before the step", "is": "a minimum", "bonded_neighbours_Å": {"Zn43": "F87 1.96, F100 2.00, F97 2.00, F120 2.00, F123 2.00", "F130": "Zn24 1.93, Zn22 1.93"}, "bader_charges_e": {"Zn43": 1.52, "F130": -0.75}, "gap_eV": {"r²SCAN+rVV10": 3.8, "HSE06-D3(BJ)": 5.56}, "band_edges_from_the_vacuum_eV": {"r²SCAN+rVV10": {"highest_filled": -8.33, "lowest_empty": -4.53}, "HSE06-D3(BJ)": {"highest_filled": -9.63, "lowest_empty": -4.06}}, "dipole_e_Å": -0.01}, {"state": "the arriving gas", "is": "a molecule of SiBr₄", "lengths_Å": {"Si145–Br149": 2.19}, "bonded_neighbours_Å": {"Si145": "Br148 2.19, Br147 2.19, Br146 2.19, Br149 2.19", "Br149": "Si145 2.19"}, "bader_charges_e": {"Si145": 2.72, "Br149": -0.68}, "homo_lumo_gap_eV": {"r²SCAN+rVV10": 5.37, "HSE06-D3(BJ)": 6.11}}, {"state": "the adsorbed complex", "is": "a minimum off the path, the lowest that was found with the gas whole, which may lie at another site", "energy_eV": -0.94, "lengths_Å": {"Si145–Br149": 2.16, "Br148–Zn44": 2.75, "Br146–Zn43": 2.75}, "bonded_neighbours_Å": {"Zn43": "F87 2.00, F123 2.01, F100 2.01, F97 2.02, F120 2.03, Br146 2.75", "Zn44": "F91 2.00, F123 2.01, F100 2.01, F103 2.02, F126 2.02, Br148 2.75", "Si145": "Br149 2.16, Br147 2.18, Br146 2.22, Br148 2.22", "Br146": "Si145 2.22, Zn43 2.75", "Br148": "Si145 2.22, Zn44 2.75", "Br149": "Si145 2.16"}, "bader_charges_e": {"Zn43": 1.49, "Zn44": 1.49, "Si145": 2.71, "Br146": -0.62, "Br148": -0.62, "Br149": -0.64, "sum over the atoms from the gas": 0.17}, "gap_eV": {"r²SCAN+rVV10": 3.82, "HSE06-D3(BJ)": 5.08}, "dipole_e_Å": 0.6, "other_bonds_since_the_reactants": "Zn43–Br146 and Zn44–Br148 formed"}, {"state": "the path's start", "is": "a minimum", "energy_eV": -0.74, "lengths_Å": {"Br149–Zn43": 2.71, "Si145–F130": 3.63, "Si145–Br149": 2.25}}, {"state": "the saddle", "is": "a saddle", "energy_eV": -0.25, "lengths_Å": {"Br149–Zn43": 2.59, "Si145–F130": 2.18, "Si145–Br149": 2.35}, "angles_deg": {"Si145–Br149–Zn43": 119, "Br149–Si145–F130": 79}, "imaginary_wavenumber_per_cm": 108, "bonded_neighbours_Å": {"Zn43": "F97 2.03, F87 2.04, F120 2.04, F123 2.05, F100 2.05, Br149 2.59", "F130": "Zn22 2.07, Zn24 2.09, Si145 2.18", "Si145": "Br146 2.18, Br148 2.22, Br147 2.25, Br149 2.35, F130 2.18", "Br149": "Si145 2.35, Zn43 2.59"}, "bader_charges_e": {"Zn43": 1.46, "F130": -0.81, "Si145": 2.68, "Br149": -0.58}, "gap_eV": {"r²SCAN+rVV10": 2.85, "HSE06-D3(BJ)": 3.85}, "dipole_e_Å": -0.08}, {"state": "the path's end", "is": "a minimum", "energy_eV": -1.39, "lengths_Å": {"Br149–Zn43": 2.33, "Si145–F130": 1.61, "Si145–Br149": 3.93}, "bonded_neighbours_Å": {"Zn43": "F123 2.07, F120 2.07, F87 2.12, F97 2.15, F100 2.16, Br149 2.33", "F130": "Si145 1.61", "Si145": "F130 1.61, Br146 2.15, Br147 2.15, Br148 2.25", "Br149": "Zn43 2.33"}, "bader_charges_e": {"Zn43": 1.38, "F130": -0.89, "Si145": 2.91, "Br149": -0.6}, "gap_eV": {"r²SCAN+rVV10": 2.5, "HSE06-D3(BJ)": 3.46}, "dipole_e_Å": 0.29, "other_bonds_since_the_reactants": "Zn48–Br148 formed, and Zn22–F130 and Zn24–F130 parted"}, {"state": "the surface after the step", "is": "a minimum", "lengths_Å": {"Br149–Zn43": 2.62}, "bonded_neighbours_Å": {"Zn43": "F87 2.04, F123 2.07, F120 2.07, F100 2.09, F97 2.09, Br149 2.62", "Br149": "Zn24 2.59, Zn22 2.59, Zn43 2.62"}, "bader_charges_e": {"Zn43": 1.45, "Br149": -0.53}, "gap_eV": {"r²SCAN+rVV10": 3.73, "HSE06-D3(BJ)": 4.94}, "band_edges_from_the_vacuum_eV": {"r²SCAN+rVV10": {"highest_filled": -8.18, "lowest_empty": -4.45}, "HSE06-D3(BJ)": {"highest_filled": -8.91, "lowest_empty": -3.98}}, "dipole_e_Å": 0.08, "other_bonds_since_the_reactants": "Zn22–Br149 and Zn24–Br149 formed"}, {"state": "the leaving gas", "is": "a molecule of SiBr₃F", "lengths_Å": {"Si145–F130": 1.58}, "bonded_neighbours_Å": {"F130": "Si145 1.58", "Si145": "F130 1.58, Br148 2.18, Br146 2.18, Br147 2.18"}, "bader_charges_e": {"F130": -0.86, "Si145": 2.94}, "homo_lumo_gap_eV": {"r²SCAN+rVV10": 5.86, "HSE06-D3(BJ)": 6.57}}]}, "structures": {"about": "Positions in Å of the reacting groups and the atoms that hold them, with the vacuum along +z. The minima and saddles are r²SCAN+rVV10's. The slab is periodic in its plane, so two bonded atoms may be printed a cell apart.", "the path's start": "Zn22 13.27 4.67 13.99; Zn24 13.27 7.81 13.98; Zn43 9.95 6.24 13.96; Zn48 16.57 6.24 13.80; F87 9.90 6.24 11.93; F97 11.20 4.65 13.97; F100 11.20 7.84 13.97; F120 8.71 4.64 13.95; F123 8.71 7.85 13.92; F130 13.20 6.24 15.12; Si145 11.03 6.24 18.03; Br146 12.14 4.40 17.68; Br147 10.11 6.25 20.02; Br148 12.24 8.03 17.74; Br149 9.30 6.30 16.59", "the saddle": "Zn22 13.30 4.63 13.95; Zn24 13.28 7.83 13.89; Zn43 10.06 6.26 13.96; Zn48 16.60 6.24 13.82; F87 9.84 6.22 11.93; F97 11.27 4.63 13.83; F100 11.28 7.86 13.56; F120 8.79 4.67 14.11; F123 8.78 7.85 14.02; F130 13.05 6.24 15.22; Si145 12.63 6.55 17.35; Br146 12.86 4.40 17.68; Br147 11.98 7.38 19.33; Br148 14.59 7.60 17.21; Br149 10.51 6.91 16.43", "the path's end": "Zn22 13.28 4.52 13.74; Zn24 13.28 7.97 13.74; Zn43 10.01 6.24 14.10; Zn48 16.61 6.24 13.89; F87 9.88 6.24 11.99; F97 11.31 4.58 13.67; F100 11.31 7.91 13.66; F120 8.73 4.62 13.97; F123 8.73 7.87 13.96; F130 13.73 6.24 15.54; Si145 14.41 6.24 17.00; Br146 13.89 4.43 18.03; Br147 13.89 8.06 18.03; Br148 16.62 6.24 16.57; Br149 10.54 6.26 16.37", "the deeper bound state": "Zn22 13.26 4.60 13.90; Zn24 13.25 7.88 13.91; Zn43 10.27 6.23 13.87; Zn44 9.94 9.39 13.81; Zn46 10.02 12.52 13.81; F87 9.84 6.23 11.89; F97 11.28 4.49 13.43; F100 11.28 7.97 13.43; F120 8.90 4.71 14.20; F123 8.87 7.70 14.12; F130 10.26 12.35 16.01; Si145 10.30 11.39 17.29; Br146 10.05 9.32 16.57; Br147 12.22 11.64 18.26; Br148 8.62 11.95 18.53; Br149 12.28 6.23 15.64"}, "run_times": ["search for a molecule's low forms with the learned potential OrbMol-v2, 2 runs (5 atoms): 10 to 11 s each on 8 vCPUs (AMD EPYC, Intel Xeon).", "search for the step's paths with the learned potential PET-MAD and D3(BJ) (149 atoms): 5,617 s on 16 vCPUs (AMD EPYC).", "r²SCAN+rVV10 relaxation, with the learned potential PET-MAD choosing the steps, 13 runs (144 to 149 atoms): 35 to 245 s each on 16 vCPUs (AMD EPYC, Intel Xeon).", "r²SCAN+rVV10 single point, with a search for lower electronic states, 16 runs (144 to 149 atoms): 67 to 253 s each on 16 vCPUs (AMD EPYC, Intel Xeon, Intel Xeon 6975P-C).", "r²SCAN+rVV10 relaxation of a molecule in the DFT code, with the learned potential PET-MAD choosing the steps, 3 runs (5 atoms): 20 to 60 s each on 8 vCPUs (AMD EPYC, Intel Xeon).", "r²SCAN+rVV10 single point of a molecule in the DFT code, with a search for lower electronic states, 5 runs (5 atoms): 25 to 41 s each on 8 vCPUs (AMD EPYC, AMD EPYC 9755, Intel Xeon).", "r²SCAN+rVV10 search for saddles and their ends in the DFT code, with the learned potential PET-MAD choosing the steps (149 atoms): 768 s on 16 vCPUs (AMD EPYC).", "rev-vdW-DF2 single point of a molecule in the DFT code, with a search for lower electronic states, 4 runs (5 atoms): 20 to 42 s each on 8 vCPUs (AMD EPYC, Intel Xeon).", "RPBE single point of a molecule in the DFT code, with a search for lower electronic states, 4 runs (5 atoms): 10 to 22 s each on 8 vCPUs (AMD EPYC, Intel Xeon).", "HSE06-D3(BJ) single point of a molecule in the DFT code, with a search for lower electronic states, 2 runs (5 atoms): 27 s each on 8 vCPUs (Intel Xeon).", "ωB97M-V single point of a molecule in the DFT code, with a search for lower electronic states, 2 runs (5 atoms): 99 to 106 s each on 8 vCPUs (Intel Xeon).", "rev-vdW-DF2 single point, with a search for lower electronic states, 4 runs (144 to 149 atoms): 45 to 105 s each on 16 vCPUs (AMD EPYC, Intel Xeon).", "RPBE single point, with a search for lower electronic states, 4 runs (144 to 149 atoms): 37 to 63 s each on 16 vCPUs (AMD EPYC, Intel Xeon).", "HSE06-D3(BJ) single point, with a search for lower electronic states, 2 runs (144 to 149 atoms): 18 s each on one H100.", "ωB97M-V single point, with a search for lower electronic states, 3 runs (144 atoms): 36 to 44 s each on one H200.", "rev-vdW-DF2 single points on 4 structures in the DFT code, with a search for lower electronic states (149 atoms): 366 s on 16 vCPUs (Intel Xeon).", "RPBE single points on 4 structures in the DFT code, with a search for lower electronic states (149 atoms): 306 s on 16 vCPUs (AMD EPYC 9755).", "HSE06-D3(BJ) single points on 4 structures in the DFT code, with a search for lower electronic states (149 atoms): 106 s on one H100.", "ωB97M-V single points on 4 structures in the DFT code, with a search for lower electronic states (149 atoms): 161 s on one H100.", "r²SCAN+rVV10 force constants by finite differences in the DFT code, 5 runs (144 to 149 atoms): 511 to 1,722 s each on 16 vCPUs (AMD EPYC, Intel Xeon, Intel Xeon 6975P-C).", "r²SCAN+rVV10 force constants by finite differences in the DFT code, 2 runs (5 atoms): 205 to 298 s each on 8 vCPUs (Intel Xeon).", "search for bound states with the learned potential PET-MAD and D3(BJ) (149 atoms): 252 s on 16 vCPUs (Intel Xeon).", "ωB97M-V single point, with a search for lower electronic states (149 atoms): 54 s on one H100.", "HSE06-D3(BJ) single point, with a search for lower electronic states, 2 runs (144 atoms): 16 to 18 s each on one H200.", "search for low forms with the learned potential PET-MAD and D3(BJ) (144 atoms): 1,177 s on 16 vCPUs (AMD EPYC).", "r²SCAN+rVV10 relaxation of a molecule in the DFT code, with the learned potential OrbMol-v2 choosing the steps, 2 runs (5 atoms): 16 to 17 s each on 16 vCPUs (AMD EPYC).", "HSE06-D3(BJ) single point of a molecule in the DFT code, with a search for lower electronic states, 2 runs (5 atoms): 11 s each on one H200.", "ωB97M-V single point of a molecule in the DFT code, with a search for lower electronic states (5 atoms): 17 s on one H100.", "ωB97M-V single point of a molecule in the DFT code, with a search for lower electronic states (5 atoms): 17 s on one H200."]}